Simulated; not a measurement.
{"step": "Mo(NH3)P(PF3)2* → Mo(NH3)P(PF3)* + PF3*", "face": "β-Mo₂N(001)", "about": "Part of a network of reactions for the thermal atomic layer deposition of Mo2N on itself. The slab was cut from the crystal at rev-vdW-DF2's lattice (a = 4.244, c = 7.987 Å), and is 10.3 Å thick, with its lowest 67% of atoms held and Mo and N outermost. In rev-vdW-DF2 it had the lowest surface energy of 12 endings with the film's own formula, of 8 low-index faces that aren't polar, each in its smallest cell. In rev-vdW-DF2's tests of this slab with Cl, CO and an adatom, a finer k-mesh than the energies' moved an energy of adsorption by up to 0.03 eV (1.3%), a wider cell (where the site was the same) by 0.01 eV (0.4%), and more held layers by 0.01 eV (0.6%), where the percentages are of those energies' mean size. In rev-vdW-DF2 3.5% of the bulk crystal's phonon modes are imaginary, down to 125i cm⁻¹, so it may distort, though this slab didn't. By that functional's static energies this ending would take up more N wherever the film is stable, so a lone fragment here binds to a face that would probably be partly covered. Vibrations are taken on a rigid slab, so by the reduced mass the stretch of a bond to one of its N, other than H's, can be a quarter or more too low. The film is taken to be this form of the crystal, though it may grow in another, or be amorphous.", "method": "Plane-wave PAW DFT in our DFT code. rev-vdW-DF2 made the structures and vibrations, from starts that learned potentials proposed, and r²SCAN+rVV10, optB88-vdW and RPBE are single points on those structures. optB88-vdW is close kin to rev-vdW-DF2, so their agreement shows little, and RPBE has no dispersion, so it binds large fragments too weakly. A star marks what is adsorbed. Each fragment is alone in its cell on a clean face, where a film that grows is crowded and rough. Energies are electronic, with no zero-point energy unless they say so. The slab is Mo108N54, with its lowest 108 atoms held, in a cell of 1.62 nm² by 27.5 Å, with a dipole correction. Its k-mesh is 2×2 shifted for structures and 2×2 shifted for energies, which are extrapolated from a Gaussian smearing of 0.2 eV. Each energy had a search for lower electronic states. rev-vdW-DF2's also tested for a magnet, and the other methods have spin only where it found one. Wavenumbers are with the slab held still, so by the reduced mass the stretch of a bond to one of its atoms is too low, by up to about half where that atom is much the lighter. Reactants and products are each at their lowest found, and apart, from runs that aren't among those timed here. Atoms count as bonded within 1.22 times the sum of their covalent radii plus 0.1 Å, and hollows of different stacking aren't told apart.", "search": "The learned potential PET-MAD began 36 scans and 80 guesses with the bonds half made, and refined the lowest, which it also tried at 24 other places. Another learned potential climbed from 32 copies of the lowest tops. DFT tried 2 of the lowest paths, and a lower one may exist. Moves between sites and conformers are taken to be faster than the step. One calculator jumped between all these structures, which is the likely cause of any warning on its trajectory's energy.", "known_errors": ["Against 15 barriers of small molecules on Ru, Rh, Ir and NiAl, derived from measurements (three are those of functionals that match molecular beams, one of them RPBE), the mean absolute error was 0.41 eV (46% of the mean size) in rev-vdW-DF2, 0.50 (55%) in r²SCAN+rVV10, 0.35 (39%) in optB88-vdW and 0.16 (18%) in RPBE. On average rev-vdW-DF2 put the 7 from the gas 0.56 eV (77%) too low, the 5 splittings on the surface 0.29 eV (31%) too low and the 3 recombinations 0.28 eV (22%) too high. In rev-vdW-DF2, 29 differences between them of over 0.2 eV (0.87 on average) were 58% off, and 86% had the right sign. So rev-vdW-DF2 missed our pass mark (0.2 eV and 25%, with differences under 50% off and 85% right in sign). RPBE met it. Trends between faces are barely tested. No measured case had a halogen, a precursor or a large ligand, or was on Mo or a silicide.", "In all 26 whole reactions that were checked against tabulated enthalpies (of metal halides, carbonyls and RuO₄), all four methods put the way from the gaseous precursor to the film too far uphill, by a mean 1.6 to 1.9 eV a molecule (47% to 57% of the mean size). Their spread doesn't show this error, and how it's shared among the steps is unknown.", "A random 162 steps were searched again on PET-MAD alone, about three times as hard and from another seed. In rev-vdW-DF2 its top was over 0.1 eV lower (about 14% of a typical barrier) in 24, and that much higher in 11. Only 10 of the lower ones were converged saddles that lead to the products, and those were at most 0.5 eV lower.", "As a test of the program alone, VASP made r²SCAN+rVV10 single points on the same structures for 1099 steps of smaller fragments without spin. Its barriers differed from our DFT code's by a mean 0.004 eV (0.6% of their mean size), and by at most 0.03."], "outcome": "On the lowest proposed path DFT couldn't converge this step's saddle, so the barrier is only an estimate, which may be too high or too low. The top is no stationary point: DFT relaxed it with its reacting coordinates held where PET-MAD's path was highest, and with springs on any other bond within the adsorbate that was about to part. Its distances from the slab were held too, as a first relaxation slid away from that point or was otherwise unsound. ", "reaction_energy_eV": {"rev-vdW-DF2": 0.17, "r²SCAN+rVV10": 0.19, "optB88-vdW": 0.21, "RPBE": 0.35, "range": "0.18 eV, 78% of their mean size (0.04 eV without RPBE)", "signs": "agree"}, "in_rev-vdW-DF2": {"apart": {"Mo(NH3)P(PF3)2*": "Mo to 4 Mo and 1 N; F to 1 Mo; P to 4 Mo", "Mo(NH3)P(PF3)*": "Mo to 4 Mo and 1 N; F to 1 Mo (×2); P to 4 Mo", "PF3*": "F to 1 Mo; P to 2 Mo"}, "at_the_top": {"bonds_to_the_slab_Å": {"Mo1–N(s)": [2.06], "Mo1–Mo(s)": [2.7, 2.87, 2.88, 2.96], "P3–Mo(s)": [2.43, 2.61], "P7–Mo(s)": [2.84], "F9–Mo(s)": [2.3], "P14–Mo(s)": [2.45, 2.49, 2.65, 2.8]}, "own_bonds_Å": {"F2–P3": 1.67, "P3–F4": 1.62, "P3–F5": 1.63, "Mo1–P7": 2.3, "F6–P7": 1.63, "P7–F8": 1.61, "P7–F9": 1.74, "Mo1–N10": 2.24, "Mo1–P14": 2.7}, "bader_charge_e": -1.23, "bader_charges_e": {"Mo1": 0.75, "F2": -0.79, "P3": 1.81, "F4": -0.81, "F5": -0.83, "F6": -0.79, "P7": 1.73, "F8": -0.81, "F9": -0.8, "N10": -1.06, "P14": -0.84}, "work_function_eV": {"clean": 4.16, "with_it": 4.2}, "d_band_centre_of_the_bonded_atoms_when_clean_eV": -0.31, "largest_move_of_a_slab_atom_Å": 0.43, "structure_Å": "Mo1 0.00 0.00 1.63; F2 -4.10 -2.67 2.49; P3 -2.87 -1.79 1.78; F4 -2.96 -0.73 3.01; F5 -1.75 -2.80 2.41; F6 -1.54 1.97 3.78; P7 -0.74 2.05 2.36; F8 0.24 3.23 2.84; F9 -1.94 3.20 1.85; N10 -0.05 -0.74 3.74; H11 0.82 -0.56 4.24; H12 -0.19 -1.75 3.73; H13 -0.82 -0.32 4.29; P14 1.84 -1.95 1.31; Mo(s) 0.05 -2.15 -0.41; Mo(s) 0.07 2.08 -0.36; N(s) 0.02 -0.02 -0.43; Mo(s) -2.10 -0.10 -0.06; Mo(s) 2.22 -0.04 -0.19; Mo(s) -4.13 -2.11 -0.27; Mo(s) -2.08 4.15 -0.25; Mo(s) 4.15 -2.13 -0.27; Mo(s) 2.08 -4.11 -0.21"}}, "notes": ["Whatever has over nine atoms other than H is in a wider cell than the rest. Each energy is taken against its own cell's clean slab."], "run_times": ["a search for a fragment's poses with the learned potential PET-MAD (176 atoms): 3,903 s on 16 vCPUs (Intel Xeon).", "a search for a step's saddles with the learned potential PET-MAD, 2 runs (176 atoms): 7,293 to 10,645 s each on 16 vCPUs (AMD EPYC, Intel Xeon).", "rev-vdW-DF2 search for a saddle and its ends in our DFT code, with the learned potential PET-MAD choosing the steps, 2 runs (176 atoms): 1,751 to 10,207 s each on 16 vCPUs (AMD EPYC, Intel Xeon).", "rev-vdW-DF2 relaxation of a slab in our DFT code (162 atoms): 446 s on 16 vCPUs (Intel Xeon).", "rev-vdW-DF2 single point on a slab in our DFT code, with a search for lower electronic states, 3 runs (162 to 176 atoms): 73 to 810 s each on 16 vCPUs (AMD EPYC, Intel Xeon).", "r²SCAN+rVV10 single point on a slab in our DFT code, with a search for lower electronic states, 2 runs (162 to 176 atoms): 229 to 903 s each on 16 vCPUs (AMD EPYC, Intel Xeon).", "optB88-vdW single point on a slab in our DFT code, with a search for lower electronic states, 2 runs (162 to 176 atoms): 88 to 99 s each on 16 vCPUs (AMD EPYC, Intel Xeon).", "RPBE single point on a slab in our DFT code, with a search for lower electronic states, 2 runs (162 to 176 atoms): 68 to 115 s each on 16 vCPUs (AMD EPYC, Intel Xeon).", "searches for saddles and their ends with a learned potential, and not DFT (176 atoms): 38 s on one shared H100.", "rev-vdW-DF2 relaxation of a held top in our DFT code, with the learned potential PET-MAD choosing the steps (176 atoms): 848 s on 16 vCPUs (Intel Xeon).", "rev-vdW-DF2 force constants of an adsorbate by finite differences in our DFT code, 3 runs (176 atoms): 1,361 to 1,374 s each on 16 vCPUs (AMD EPYC)."]}